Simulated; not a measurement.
{"formula": "PdPtGe4", "space_group": "Pnc2", "property": "relaxed structure and formation energy", "method": {"name": "r²SCAN", "program": "dft", "known_error": "On alloys and other crystals with few anions or none in our tests, it missed measured formation enthalpies by 0.05 eV per atom and volumes by 1.5% on average. Its competing phases and elements may have used any of our builds. Put on one zero, their energies agreed within 0.13 meV per atom in nine of ten, but about one magnetic run in fifty ended in another state."}, "notes": ["A learned potential took the relaxation's first steps, and DFT finished it. No distortion of lower symmetry was looked for, except any that an order of spins or orbitals brings, so the crystal may be unstable against one.", "The values with spin–orbit coupling rest on a further run, with no atom moved. All the others leave it out.", "The hull is built from a list of measured and predicted phases of these elements, in the same method. Most of those were relaxed by a learned potential and then loosely by DFT, which in a few left the potential's cell as it was.", "In our tests the cohesive energies of 22 transition metals missed by 0.4 eV per atom on average, and a compound carries its elements' errors in proportion.", "The states at the Fermi level are averaged over about 0.1 eV.", "A label such as Ge1 counts that element's sites, in the structure's order.", "The formation energy is relative to fcc Pd (ferromagnetic in r²SCAN, unlike the real metal; the moments lower that metal by about 10 meV per Pd atom), fcc Pt and diamond Ge.", "Our list of phases has no other structure of this formula, so none was compared."], "values": {"formation_energy_eV_per_atom": -0.225, "energy_above_hull_meV_per_atom": 84, "cohesive_energy_eV_per_atom": 4.44, "band_gap_eV": 0.0, "states_at_fermi_level_per_eV_per_atom": 0.25, "unenhanced_sommerfeld_coefficient_mJ_per_K2_per_mol_of_atoms": 0.6, "density_g_per_cm3": 9.1, "volume_Å3_per_atom": 18.01, "magnetic_order": "none", "formation_energy_with_spin_orbit_eV_per_atom": -0.218, "band_gap_with_spin_orbit_eV": 0.0, "states_at_fermi_level_with_spin_orbit_per_eV_per_atom": 0.25, "dimensions_of_bonding": 3, "is_polar": true, "nearest_neighbours_Å": {"Pd–Ge": 2.5, "Pt–Ge": 2.5}, "neighbours": {"Pd": "6 Ge (2 at 2.50, 2 at 2.52 and 2 at 2.57 Å) and 2 Pt at 3.06 Å", "Pt": "6 Ge (2 at 2.50, 2 at 2.52 and 2 at 2.56 Å) and 2 Pd at 3.06 Å", "Ge1": "1 Pt at 2.50 Å, 2 Pd at 2.52 and 2.57 Å and 4 Ge (1 at 2.53, 1 at 2.95 and 2 at 3.03 Å)", "Ge2": "1 Pd at 2.50 Å, 2 Pt at 2.52 and 2.56 Å and 4 Ge (1 at 2.53, 1 at 2.96 and 2 at 3.03 Å)"}, "lowest_mixture_of_other_formulas": [{"formula": "Pd3PtGe4", "space_group": "Pm", "share_of_atoms": 0.444, "formation_energy_eV_per_atom": -0.44, "structure_is_from": "OQMD"}, {"formula": "Pt2Ge3", "space_group": "Pnma", "share_of_atoms": 0.278, "formation_energy_eV_per_atom": -0.408, "structure_is_from": "the Materials Project"}, {"formula": "Ge", "share_of_atoms": 0.278}], "energy_above_that_mixture_meV_per_atom": 84}, "structure": {"cell": {"a": 5.419, "b": 5.808, "c": 6.865}, "sites": [["Pd", "2a", 0, 0, 0], ["Pt", "2b", 0.5, 0, 0.2071], ["Ge", "4c", 0.1963, 0.1763, 0.702], ["Ge", "4c", 0.3045, 0.6776, 1.0044]], "relaxed_in": "r²SCAN", "before_relaxation": {"source": "a calculated one from the Alexandria database", "space_group": "Pnc2", "cell": {"a": 5.429, "b": 5.88, "c": 6.943}, "sites": [["Pd", "2a", 0, 0, 0], ["Pt", "2b", 0.5, 0, 0.2037], ["Ge", "4c", 0.1972, 0.1755, 0.7025], ["Ge", "4c", 0.3036, 0.6776, 0.9996]]}}, "notes_on_the_results": {"notes": ["No lower state came from starting with parallel spins.", "Its electrons could fill whole bands, but these overlap the next by at least 0.81 eV."]}, "run_times": {"relaxation_and_ground_state": ["The learned potential PET-MAD, first guess at the structure, which DFT may not use (12 atoms): 14 s on 4 vCPUs (AMD EPYC).", "r²SCAN single point, 4 runs (12 atoms): from 21 s (150 k-points, light settings) to 44 s (150 k-points, spin-polarised, light settings) on 4 vCPUs (Intel Xeon), summing to 2.2 min.", "r²SCAN single point (12 atoms, 420 k-points): 26 s on 16 vCPUs (Intel Xeon).", "r²SCAN relaxation, 2 runs (12 atoms): 30 s (200 k-points, 6 steps) and 32 s (420 k-points, 5 steps) on 16 vCPUs (Intel Xeon).", "r²SCAN single point with band energies (12 atoms, 200 k-points, bands at 180 k-points): 32 s on 16 vCPUs (Intel Xeon).", "r²SCAN single point with density of states (12 atoms, 108 k-points, 864-point k-mesh for the density of states): 37 s on 16 vCPUs (Intel Xeon).", "r²SCAN+SOC single point with density of states (12 atoms, 108 k-points, 864-point k-mesh for the density of states): 1.7 min on 16 vCPUs (Intel Xeon).", "Together these used 79 vCPU-minutes."]}}